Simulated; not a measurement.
{"formula": "CaCuSn", "space_group": "Imm2", "property": "orbital make-up of the electronic states", "method": {"name": "r²SCAN, with Löwdin's projections of the states", "program": "our DFT code", "known_error": "In our tests on 61 crystals, our DFT code and VASP agreed within 0.05 eV on a centre and 1 point on a share nine times in ten, but another choice of orbitals often changes a share by 10 to 60% of itself, and typically moves a centre by 0.1 eV, or by 0.3 for an early metal's d and 0.7 for a metal's p."}, "notes": ["Our DFT code projects the states on free atoms' orbitals, made orthogonal by Löwdin's method, and our own script averages over energy, so counts and shares are approximate.", "A shell's centre is the mean energy of the middle 80% of its filled states, over all its element's atoms, and its marks are the means around their 10% and 90% points. Its count includes its share of the bonds, so a formally empty shell has one too.", "Energies are from the Fermi level, and states are counted down to −12 eV, or −17 for Sn 5s and Sn 5p. A shell may have gaps between its marks, so its centre is a mean and needn't be a level. Weight in a distant band can pull a mark far out, and the centre too.", "Densities of states are of both spins, and are converged to about 5%, except beside narrow peaks and in dips. Those at the Fermi level are averaged over about 0.1 eV, so beside a steep edge they take in its tail.", "The rest of the states lies in shells that aren't named, such as most elements' outer s, or in no orbital, as between the atoms. Most metals' empty p shells aren't projected on, so their neighbours' counts and shares take in part of that weight.", "The empty d shell of Ca is projected on for the shares, and not for the counts.", "The d shell of Ca is wide enough to take in part of the neighbours' states, so its weight at the Fermi level can be too high.", "These states are calculated without spin–orbit coupling, which would split Sn 5p."], "values": {"filled_shells": {"Cu 3d": {"electrons_per_atom": 9.8, "centre_eV": -2.97, "lower_mark_eV": -3.5, "upper_mark_eV": -2.3}, "Sn 5s": {"electrons_per_atom": 1.6, "centre_eV": -7.47, "lower_mark_eV": -8.9, "upper_mark_eV": -3.2}, "Sn 5p": {"electrons_per_atom": 3.8, "centre_eV": -2.27, "lower_mark_eV": -4.4, "upper_mark_eV": -0.5}}, "states_at_the_fermi_level_per_eV_per_atom": 0.34, "mean_states_per_eV_per_atom_in_ranges_from_the_fermi_level": {"−1.5 to 0 eV": 0.51, "−0.3 to 0 eV": 0.36, "0 to 0.3 eV": 0.3, "0 to 1.5 eV": 0.33}, "shares_at_the_fermi_level_percent": {"Sn 5p": 51, "Ca 3d": 28, "Cu 3d": 10, "Sn 5s": 2, "the rest": 9}, "states_at_the_fermi_level_per_eV_per_atom_of_its_element": {"Ca 3d": 0.29, "Cu 3d": 0.11, "Sn 5s": 0.016, "Sn 5p": 0.52}}, "structure": {"cell": {"a": 4.574, "b": 22.106, "c": 7.88}, "sites": [["Ca", "2a", 0, 0, 0], ["Ca", "2b", 0, 0.5, 0.0847], ["Ca", "4d", 0, 0.165, 0.083], ["Ca", "4d", 0, 0.3306, 0.0032], ["Cu", "4d", 0, 0.0725, 0.3789], ["Cu", "4d", 0, 0.2301, 0.71], ["Cu", "4d", 0, 0.3958, 0.3775], ["Sn", "4d", 0, 0.0998, 0.7064], ["Sn", "4d", 0, 0.2667, 0.381], ["Sn", "4d", 0, 0.4323, 0.7079]], "relaxed_in": "r²SCAN", "starting_structure": "a calculated one from the Materials Project"}, "ground_state": {"method": "r²SCAN", "program": "our DFT code", "energy_above_hull_meV_per_atom": 4, "magnetic_order": "none"}, "notes_on_the_results": {"notes": ["Within 1.5 eV of the Fermi level the density of states, per eV and atom and averaged over about 0.1 eV, is highest (0.66) at −1.25 eV. Within 1.5 eV of the Fermi level it is lowest (0.20) at +0.50 eV."]}, "run_times": {"this_property": ["Our DFT code, r²SCAN single point with density of states, 2 runs (18 atoms, 8×8×8 k-mesh, 15×15×15 k-mesh for the density of states): 8.1 to 10 min each on 16 vCPUs (AMD EPYC).", "Of these, the runs added for the analysis of the shells (methods run: r²SCAN) used 2.2 vCPU-hours.", "Of these, the runs added for the analysis of the Fermi level (methods run: r²SCAN) used 2.7 vCPU-hours.", "A calculation may also rest on runs that weren't added for it."]}}